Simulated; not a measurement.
{"formula": "TlTaS3", "space_group": "Pnma", "property": "relaxed structure and ground state", "method": {"name": "r²SCAN", "program": "dft", "spin_orbit_shift_from": {"band gap": "r²SCAN+SOC", "formation energy": "r²SCAN+SOC"}, "in_general": "The crystal is relaxed with density functional theory in a plane-wave PAW code, using r²SCAN, a meta-GGA functional, with spin. DFT starts from a learned potential's guess (PET-MAD or PET-OMat) where that lies near the starting structure, and from the starting structure too where the guess goes far. A few collinear magnetic orders are tried wherever a moment survives, and the relaxation keeps the starting symmetry unless such an order lowers it. All this is at 0 K, for perfectly ordered crystals, without zero-point energy, spin–orbit coupling, a Hubbard U or long-range dispersion forces."}, "values": {"volume_Å3_per_atom": 23.76, "density_g_per_cm3": 6.73, "formation_energy_eV_per_atom": -0.96, "cohesive_energy_eV_per_atom": 4.74, "band_gap_eV": 0.72, "least_direct_gap_eV": 0.74, "formation_energy_with_spin_orbit_eV_per_atom": -0.925, "band_gap_with_spin_orbit_eV": 0.73, "magnetic_order": "none"}, "structure": {"cell": {"a": 9.34, "b": 3.519, "c": 14.456}, "sites": [["Tl", "4c", 0.0253, 0.25, 0.1726], ["Ta", "4c", 0.3389, 0.25, 0.9305], ["S", "4c", 0.2461, 0.25, 0.7875], ["S", "4c", 0.3082, 0.25, 0.5], ["S", "4c", 0.479, 0.25, 0.0982]], "relaxed_in": "r²SCAN", "starting_structure": "a measured one from the Crystallography Open Database", "before_relaxation": {"space_group": "Pnma", "cell": {"a": 9.228, "b": 3.503, "c": 14.209}, "sites": [["Tl", "4c", 0.0272, 0.25, 0.1708], ["Ta", "4c", 0.3393, 0.25, 0.9306], ["S", "4c", 0.2454, 0.25, 0.7854], ["S", "4c", 0.3105, 0.25, 0.5015], ["S", "4c", 0.4758, 0.25, 0.1]]}}, "measured": ["Measured at an unlisted temperature: a = 9.228 Å, b = 3.503 Å and c = 14.209 Å (Teske et al., Zeitschrift für anorganische und allgemeine Chemie 628, 1511, 2002; COD 1535386). The relaxed volume is 3.4% larger. In the measured cell, the relaxed fractional coordinates put every atom within 0.04 Å of its measured place."], "notes_on_the_results": {"notes": ["Relaxed TlTaS₃: space group Pnma, 20 atoms in the primitive cell, 23.76 Å³ per atom, 6.73 g/cm³", "Neighbours: Tl has 8 S at 3.14 to 3.43 Å and 2 Tl at 3.52 Å. Ta has 6 S at 2.24 to 2.75 Å [TaS₆ octahedron, uneven bonds, angles 80 to 99°]. S1 has 1 Ta at 2.24 Å and 4 Tl (2 at 3.14 and 2 at 3.23 Å). S2 has 2 Ta at 2.45 Å (92° apart) and 3 Tl (1 at 3.22 and 2 at 3.43 Å). S3 has 3 Ta (2 at 2.48 and 1 at 2.75 Å) and 1 Tl at 3.34 Å. The shortest Ta–Ta distance is 3.52 Å.", "Formation energy: −0.960 eV per atom, from hcp Tl (space group P6_3/mmc), bcc Ta (space group Im-3m) and orthorhombic S₈ (space group Fddd).", "Magnetism: no moments survive from a start with parallel spins.", "Band gap (r²SCAN): 0.72 eV, indirect, from a point near k = (0.08, 0, 0) to a point near k = (0.25, 0, 0). At their nearest, the two edges' k-points lie 0.11 Å⁻¹ apart. The least direct gap is 0.74 eV, at a point near k = (0.17, 0, 0). Here k is in the reciprocal axes of the conventional cell.", "Band gap in r²SCAN, with spin–orbit coupling: 0.73 eV, against 0.72 eV without it. With it the least direct gap is 0.75 eV.", "In r²SCAN the coupling raises the formation energy by 0.035 eV per atom, to −0.925."]}, "run_times": {"this_calculation": ["r²SCAN single point, 3 runs (20 atoms): from 9 s (36 k-points) to 16 s (96 k-points) on 4 vCPUs (AMD EPYC), summing to 36 s.", "r²SCAN relaxation, 2 runs (20 atoms): 8 s (84 k-points, 2 steps) and 12 s (42 k-points, 9 steps) on 16 vCPUs (AMD EPYC).", "r²SCAN single point with band energies, 2 runs (20 atoms, 60 k-points): 8 s (bands at 11 k-points) and 18 s (bands at 88 k-points) on 16 vCPUs.", "r²SCAN single point with band energies, 2 runs (20 atoms, 60 k-points, bands at 7 k-points): 12 to 13 s each on 4 vCPUs (AMD EPYC).", "r²SCAN+SOC single point with band energies (20 atoms, 36 k-points, bands at 16 k-points): 27 s on 16 vCPUs (Intel Xeon).", "Together these used 24 vCPU-minutes."]}}